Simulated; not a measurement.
{"material": "amorphous SiO₂/largely crystalline HfO₂ with an oxide layer of 50% Nb and 50% Sn", "family": "dipole layers between amorphous silica and largely crystalline hafnia", "design": {"dopant": "Sn", "codopant": "Nb", "share": 50}, "added_cations_1e14_per_cm2": {"Nb": 3.63, "Sn": 3.63}, "method": "Learned potentials made this structure. NEP89 quenched the two films, and PET-MAD relaxed them, and then, with every mass set to 25 u, melted the middle of the stack at 5000 K, held it at 3200 K for 4.5 ps, cooled it to 1400 K in 9 ps and then to 100 K, and relaxed it. r²SCAN at 500 eV (PAW, Γ point, dipole correction) then relaxed it for up to 12 steps, towards 0.12 eV/Å. Atoms tagged 0 stayed where the potentials put them, and those tagged 2 moved as one body. The undoped stacks' and crystalline oxides' values were calculated beforehand in the DFT code, with the same PAW files. A threshold shift is the vacuum step of a blank, which is the same stack with a layer of HfO₂, less this stack's.", "check_against_measurements": "This method missed its check: for six elements, differences between mean shifts were 0.32 V off, where 0.25 was allowed and predicting no change gives 0.44. That supports a large change's direction, and not its size. The other quantities are unchecked. No measured shift was compared for Nb. No measured shift was compared for Sn.", "limits": "There is no silicon channel, gate metal or fixed charge, and the layer was put at the interface by hand. The potentials have no explicit long-range electrostatics. PET-MAD's energies favour large dipoles more than r²SCAN's do, so it probably exaggerates differences between layers. The slab's free faces can set its gap. The melt's height is fixed by an assumed volume for each oxide, which the added thickness mostly repeats.", "note": "This is one small glass. Its step scatters from glass to glass by 0.6 to 1.2 V, depending on the layer, so only the mean of many is a prediction. A state's shares are as the DFT code divides it among the atoms, and another division would give other shares.", "zero_of_the_shifts": "The blank only adds HfO₂ to HfO₂, which should shift nothing, yet its vacuum step lies 0.26 ± 0.05 V from that of the stack with no layer, for an unknown cause. So the zero of these shifts is unsure by about that much, and those from the blank were mostly more negative than the measured ones. This layer's mean shift is negative from the blank and positive from the stack with no layer, so the calculation doesn't show which way it moves a threshold.", "threshold_shift_of_all_cells_V": {"mean": -0.095, "standard_error": 0.073, "cells": 119, "mean_from_the_stack_with_no_layer": 0.182}, "r2SCAN": {"vacuum_step_hafnia_less_silica_eV": -1.054, "slab_gap_eV": 2.971, "highest_filled_state_shares": {"O": 0.95, "Si": 0.0, "Hf": 0.05, "Sn": 0.0, "Nb": 0.0}, "lowest_empty_state_shares": {"O": 0.46, "Si": 0.01, "Hf": 0.03, "Sn": 0.15, "Nb": 0.35}, "threshold_shift_V": -0.808, "largest_force_left_eV_per_angstrom": 0.149, "dopants": {"Nb": {"effective_coordination_number": 5.11, "oxygen_bond_angstrom": 1.943, "share_of_its_oxygens_on_Si": 0.16, "share_of_its_oxygens_on_Hf": 0.58}, "Sn": {"effective_coordination_number": 5.04, "oxygen_bond_angstrom": 2.025, "share_of_its_oxygens_on_Si": 0.26, "share_of_its_oxygens_on_Hf": 0.53}}, "Si_O_Si_bridges": 44, "oxygens_on_one_Si": 8, "O_O_bonds": 0}, "structure_from_the_learned_potentials": {"cell_angstrom": [10.5, 10.5, 29.0], "elements": "O O O O Si O Si O O O O O Si O O Si Si Si O Si Si O O O Si O Si O O Si O O O Si O O O O O Si Si O O Si O O O O O Si Si O O O O O O Si Si O Si O O O Si Si O O Si O O Si O Hf Hf O O O O O O O O O O O O Hf O O Hf Hf O O O Hf Hf O O Hf O Hf Hf O Hf Hf Hf Hf O O Hf O Hf O O O O O O O O O O Hf O O O O Hf Hf Hf Hf O O O O Hf O Hf O O Hf O O O Sn O Nb O O O Sn Sn O O O Nb O O Sn O O O Nb O O O O Nb O", "tags": "01001111001000010100011011110001001000001110110010001011111100011010110121211222221112211222122211121112112111222212111121112122211212222221211111111111111111111111111111", "positions_angstrom": [[7.958, 3.794, 7.473], [5.953, 8.492, 9.972], [5.118, 6.359, 5.173], [9.864, 5.05, 5.922], [2.878, 9.756, 9.366], [0.82, 2.885, 9.614], [3.397, 4.814, 10.42], [5.769, 10.485, 11.652], [9.252, 0.925, 7.624], [0.346, 1.408, 5.491], [4.848, 4.675, 11.145], [6.62, 9.999, 7.487], [1.799, 3.466, 8.435], [5.679, 4.941, 7.262], [5.818, 0.955, 5.314], [1.97, 7.426, 10.712], [1.825, 1.175, 6.169], [5.774, 8.858, 11.575], [1.164, 7.209, 6.38], [4.845, 2.131, 5.864], [5.746, 4.946, 5.629], [6.517, 3.688, 9.499], [6.375, 2.449, 11.652], [1.703, 10.051, 6.174], [1.232, 5.224, 12.366], [5.172, 0.979, 16.384], [8.786, 5.81, 11.733], [7.488, 4.838, 11.669], [5.318, 7.782, 7.502], [0.31, 5.913, 6.954], [3.46, 8.271, 5.828], [2.27, 4.341, 11.482], [8.858, 8.914, 8.653], [5.643, 9.071, 8.436], [1.622, 6.802, 12.187], [2.117, 8.838, 8.253], [7.311, 4.863, 5.164], [4.976, 3.59, 5.112], [1.847, 2.175, 7.457], [2.095, 8.552, 6.654], [9.588, 7.532, 9.269], [0.973, 4.018, 16.348], [7.68, 0.621, 9.913], [9.296, 1.217, 5.995], [10.216, 5.018, 11.796], [3.238, 3.869, 9.103], [4.357, 10.012, 8.754], [9.771, 6.56, 7.979], [8.696, 6.79, 10.422], [6.4, 3.652, 7.946], [5.002, 7.804, 5.902], [8.697, 2.614, 5.419], [0.543, 7.687, 9.98], [8.28, 0.032, 5.445], [10.232, 0.413, 9.973], [7.138, 8.497, 12.368], [2.976, 6.337, 10.01], [8.966, 0.078, 9.006], [7.039, 0.988, 11.394], [3.485, 6.462, 14.458], [6.719, 10.214, 5.849], [3.318, 1.574, 5.591], [5.481, 2.404, 7.375], [0.357, 0.669, 14.661], [0.95, 1.43, 10.354], [8.514, 4.124, 5.976], [2.278, 0.689, 9.755], [6.064, 8.851, 5.225], [6.3, 3.942, 11.049], [3.842, 9.004, 14.962], [1.253, 4.799, 7.686], [4.43, 7.717, 14.16], [6.296, 2.402, 22.064], [9.296, 9.35, 19.466], [7.761, 2.4, 23.456], [3.827, 4.052, 15.957], [7.811, 4.325, 19.966], [1.043, 5.902, 22.067], [1.043, 9.407, 22.064], [1.046, 2.406, 22.073], [9.019, 9.416, 21.866], [3.807, 7.656, 23.823], [7.507, 10.495, 19.139], [1.069, 1.625, 11.943], [2.341, 7.3, 20.063], [6.613, 4.148, 23.886], [3.77, 9.417, 21.867], [7.58, 0.508, 17.11], [8.165, 7.42, 15.77], [3.805, 4.154, 23.833], [5.183, 7.651, 22.357], [7.766, 5.899, 23.455], [10.107, 7.629, 20.342], [1.368, 7.655, 23.876], [9.021, 2.403, 21.874], [5.177, 0.653, 22.356], [0.978, 0.823, 18.24], [7.576, 8.018, 19.847], [7.744, 9.974, 15.189], [10.427, 0.655, 22.358], [5.057, 0.622, 20.255], [6.347, 4.182, 18.578], [9.585, 3.295, 16.076], [6.618, 7.65, 23.882], [3.702, 5.971, 19.596], [2.535, 9.211, 20.054], [7.766, 9.404, 23.453], [3.714, 2.386, 19.761], [10.047, 0.798, 20.134], [0.91, 9.431, 18.918], [2.515, 5.902, 23.453], [6.293, 9.402, 22.067], [2.514, 2.404, 23.461], [9.053, 4.154, 23.83], [2.323, 0.865, 19.848], [1.361, 0.652, 23.885], [10.397, 3.947, 20.239], [2.498, 0.428, 16.883], [9.308, 7.957, 17.938], [4.871, 2.788, 18.121], [9.052, 0.652, 23.831], [7.57, 5.873, 17.951], [5.117, 4.235, 20.193], [8.693, 6.299, 19.761], [6.61, 0.653, 23.882], [2.389, 2.566, 17.997], [3.803, 0.655, 23.829], [1.365, 4.156, 23.888], [10.43, 7.655, 22.354], [5.904, 9.302, 19.613], [1.173, 4.238, 18.558], [10.429, 4.152, 22.362], [5.02, 7.587, 20.284], [9.02, 5.905, 21.87], [9.057, 7.656, 23.823], [3.773, 5.9, 21.87], [2.514, 9.407, 23.451], [3.77, 2.407, 21.875], [5.178, 4.149, 22.361], [8.833, 5.007, 15.89], [6.294, 5.898, 22.071], [8.989, 2.595, 19.731], [7.615, 2.534, 18.087], [5.114, 5.911, 17.926], [8.216, 0.898, 12.529], [6.409, 7.07, 16.832], [4.672, 8.107, 12.563], [3.649, 2.297, 16.439], [9.488, 0.138, 17.575], [2.782, 8.831, 10.709], [9.844, 2.83, 14.12], [2.318, 5.439, 15.706], [4.142, 9.782, 16.701], [2.461, 5.66, 17.816], [8.718, 6.578, 13.167], [10.287, 2.609, 18.058], [8.075, 8.183, 13.965], [3.947, 9.228, 18.607], [8.246, 1.787, 15.667], [1.253, 2.343, 13.748], [9.507, 9.225, 13.612], [10.104, 5.561, 18.33], [2.927, 1.973, 14.693], [9.061, 0.646, 14.218], [5.919, 7.411, 14.845], [6.11, 9.025, 17.393], [1.478, 4.546, 13.836], [0.77, 6.8, 15.827], [9.688, 6.574, 16.735], [2.628, 4.18, 19.965]]}, "structure_after_r2SCAN": {"cell_angstrom": [10.5, 10.5, 29.0], "elements": "O O O O Si O Si O O O O O Si O O Si Si Si O Si Si O O O Si O Si O O Si O O O Si O O O O O Si Si O O Si O O O O O Si Si O O O O O O Si Si O Si O O O Si Si O O Si O O Si O Hf Hf O O O O O O O O O O O O Hf O O Hf Hf O O O Hf Hf O O Hf O Hf Hf O Hf Hf Hf Hf O O Hf O Hf O O O O O O O O O O Hf O O O O Hf Hf Hf Hf O O O O Hf O Hf O O Hf O O O Sn O Nb O O O Sn Sn O O O Nb O O Sn O O O Nb O O O O Nb O", "tags": "01001111001000010100011011110001001000001110110010001011111100011010110121211222221112211222122211121112112111222212111121112122211212222221211111111111111111111111111111", "positions_angstrom": [[7.958, 3.794, 7.473], [6.048, 8.48, 9.902], [5.118, 6.359, 5.173], [9.864, 5.05, 5.922], [2.877, 9.76, 9.363], [0.826, 2.867, 9.613], [3.414, 4.851, 10.328], [5.757, 10.473, 11.575], [9.252, 0.925, 7.624], [0.346, 1.408, 5.491], [4.845, 4.717, 11.083], [6.62, 9.999, 7.487], [1.799, 3.466, 8.435], [5.679, 4.941, 7.262], [5.818, 0.955, 5.314], [1.944, 7.44, 10.644], [1.825, 1.175, 6.169], [5.877, 8.85, 11.48], [1.164, 7.209, 6.38], [4.845, 2.131, 5.864], [5.746, 4.946, 5.629], [6.546, 3.706, 9.494], [6.338, 2.458, 11.615], [1.703, 10.051, 6.174], [1.179, 5.196, 12.17], [5.264, 0.853, 16.034], [8.788, 5.792, 11.619], [7.459, 4.861, 11.691], [5.318, 7.782, 7.502], [0.31, 5.913, 6.954], [3.46, 8.271, 5.828], [2.267, 4.339, 11.339], [8.858, 8.914, 8.653], [5.643, 9.071, 8.436], [1.563, 6.772, 12.084], [2.117, 8.838, 8.253], [7.311, 4.863, 5.164], [4.976, 3.59, 5.112], [1.847, 2.175, 7.457], [2.095, 8.552, 6.654], [9.561, 7.535, 9.242], [0.896, 4.019, 15.992], [7.646, 0.647, 9.838], [9.296, 1.217, 5.995], [10.19, 4.959, 11.562], [3.265, 3.879, 9.031], [4.357, 10.012, 8.754], [9.771, 6.56, 7.979], [8.626, 6.759, 10.32], [6.4, 3.652, 7.946], [5.002, 7.804, 5.902], [8.697, 2.614, 5.419], [0.505, 7.717, 9.951], [8.28, 0.032, 5.445], [10.21, 0.392, 9.954], [7.295, 8.588, 12.216], [2.965, 6.37, 9.925], [8.949, 0.071, 8.985], [6.998, 1.005, 11.31], [3.5, 6.3, 14.089], [6.719, 10.214, 5.849], [3.318, 1.574, 5.591], [5.481, 2.404, 7.375], [0.285, 1.157, 15.176], [0.931, 1.4, 10.336], [8.514, 4.124, 5.976], [2.268, 0.692, 9.722], [6.064, 8.851, 5.225], [6.287, 3.965, 11.035], [3.841, 8.822, 14.656], [1.253, 4.799, 7.686], [4.476, 7.546, 13.885], [6.232, 2.327, 21.644], [9.242, 9.298, 19.026], [7.696, 2.324, 23.037], [3.822, 3.996, 15.62], [7.789, 4.24, 19.569], [0.979, 5.827, 21.647], [0.979, 9.331, 21.644], [0.982, 2.33, 21.654], [8.954, 9.34, 21.446], [3.743, 7.581, 23.403], [7.421, 10.457, 18.771], [1.023, 1.505, 11.939], [2.321, 7.284, 19.651], [6.549, 4.072, 23.466], [3.706, 9.341, 21.447], [7.412, 0.5, 16.771], [8.196, 7.441, 15.469], [3.741, 4.079, 23.414], [5.119, 7.575, 21.937], [7.701, 5.824, 23.036], [10.079, 7.584, 19.923], [1.304, 7.58, 23.456], [8.957, 2.328, 21.454], [5.113, 0.577, 21.936], [0.897, 0.698, 17.474], [7.54, 7.949, 19.408], [7.689, 9.99, 14.802], [10.363, 0.58, 21.939], [4.972, 0.564, 19.841], [6.309, 4.118, 18.224], [9.518, 3.196, 15.767], [6.554, 7.575, 23.462], [3.659, 5.916, 19.214], [2.404, 9.204, 19.604], [7.701, 9.329, 23.033], [3.638, 2.254, 19.346], [9.947, 0.683, 19.751], [0.849, 9.395, 18.358], [2.451, 5.827, 23.033], [6.228, 9.326, 21.647], [2.45, 2.328, 23.041], [8.989, 4.079, 23.41], [2.209, 0.827, 19.281], [1.297, 0.577, 23.465], [10.362, 3.842, 19.836], [2.608, 0.334, 16.399], [9.307, 7.82, 17.567], [4.866, 2.678, 17.748], [8.988, 0.576, 23.411], [7.557, 5.764, 17.567], [5.076, 4.184, 19.795], [8.679, 6.236, 19.356], [6.546, 0.577, 23.462], [2.36, 2.499, 17.463], [3.739, 0.58, 23.41], [1.3, 4.081, 23.468], [10.366, 7.58, 21.934], [5.854, 9.216, 19.257], [1.14, 4.119, 18.18], [10.365, 4.077, 21.942], [5.007, 7.478, 19.868], [8.956, 5.83, 21.45], [8.993, 7.581, 23.403], [3.708, 5.825, 21.45], [2.45, 9.332, 23.031], [3.706, 2.332, 21.455], [5.113, 4.073, 21.941], [8.84, 4.955, 15.482], [6.23, 5.823, 21.651], [8.962, 2.482, 19.344], [7.596, 2.476, 17.689], [5.089, 5.844, 17.547], [8.216, 0.883, 12.391], [6.425, 6.986, 16.506], [4.794, 7.977, 12.328], [3.715, 2.226, 16.066], [9.343, 0.03, 17.136], [2.752, 8.842, 10.704], [9.741, 2.746, 13.73], [2.326, 5.401, 15.413], [4.197, 9.67, 16.336], [2.425, 5.6, 17.462], [8.915, 6.666, 12.98], [10.259, 2.509, 17.676], [8.293, 8.289, 13.766], [3.917, 9.165, 18.238], [8.07, 1.804, 15.303], [1.239, 2.405, 13.669], [9.782, 9.4, 13.592], [10.093, 5.46, 17.961], [3.003, 1.931, 14.301], [9.1, 0.711, 14.043], [5.936, 7.227, 14.573], [6.11, 8.938, 17.028], [1.399, 4.512, 13.628], [0.804, 6.802, 15.465], [9.735, 6.459, 16.356], [2.601, 4.069, 19.547]]}, "run_times": ["melt and quench of 2 cells with the learned potential PET-MAD, 64 runs (170 atoms): 2,131 to 8,545 s each on 4 vCPUs (AMD EPYC, Intel Xeon).", "r²SCAN relaxation, 128 runs (170 atoms): 104 to 881 s each on 16 vCPUs (AMD EPYC, Intel Xeon).", "HSE06 single point, 3 runs (170 atoms): 659 to 1,040 s each on 16 vCPUs (AMD EPYC, Intel Xeon)."]}